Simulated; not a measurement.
{"formula": "La2Bi", "space_group": "I4/mmm", "property": "Bader charges", "method": {"name": "r²SCAN+rVV10, with Bader's analysis of the density", "program": "our DFT code", "known_error": "In our tests on over 100 crystals, our DFT code's and VASP's mean charges of an element differed by 0.01 e in the median, and by about 0.3 e at most, in perchlorates, where our DFT code's match a calculation with all the electrons."}, "notes": ["Sites are numbered by element in the order of the structure's list, and are given only where an element's atoms differ by 0.05 e or more.", "A Bader charge is not an oxidation state: in a salt it's usually smaller, and in an alloy it also counts how the atoms share the space.", "Our own script averages the atoms' charges, and gives any maximum of the density on a bond between two like atoms of a non-metal or metalloid to those atoms.", "Electrons between the atoms, as in an electride, count as an atom's unless the density has a maximum there.", "The values leave out spin–orbit coupling.", "The remaining notes are on the crystal's structure and ground state.", "r²SCAN+rVV10 can give a metal moments that are too large, or that the real one lacks, and can choose the wrong order."], "caution": "The crystal's structure or ground state is in some doubt; see the notes after the results.", "structure": {"cell": {"a": 4.651, "c": 18.721}, "sites": [["La", "4c", 0, 0.5, 0], ["La", "4e", 0, 0, 0.1814], ["Bi", "4e", 0, 0, 0.3634]], "relaxed_in": "r²SCAN+rVV10", "starting_structure": "a calculated one from the Materials Project"}, "values": {"mean_charges_e": {"La": 0.88, "Bi": -1.77}, "charges_of_unlike_sites_e": {"La1": 0.52, "La2": 1.25}, "mean_basin_volumes_Å3": {"La": 28.8, "Bi": 43.6}}, "ground_state": {"method": "r²SCAN+rVV10", "program": "our DFT code", "energy_above_hull_meV_per_atom": 0, "magnetic_order": "ferromagnetic", "kind_of_order_is_decided_in_this_method": false}, "notes_on_the_results": {"notes": ["The remaining notes are on the crystal's structure and ground state.", "The magnetic order is undecided, since the lowest states are too close to rank with confidence."]}, "run_times": {"this_property": ["Our DFT code, r²SCAN+rVV10 single point with Bader charges (6 atoms, 512 k-points, spin-polarised): 29 s on 16 vCPUs (AMD EPYC)."]}}